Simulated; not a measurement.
{"formula": "Ba3Al2Bi4", "space_group": "C2/c", "property": "relaxed structure and formation energy", "method": {"name": "r²SCAN+rVV10", "program": "our DFT code"}, "notes": ["The values with spin–orbit coupling rest on a further run, with no atom moved. All the others leave it out. In our tests on six compounds, our DFT code and VASP differed by 0.01 eV per atom on average in the coupling's effect on the formation energy.", "The hull is built from a list of measured and predicted phases of these elements, in the same method. Most of those were relaxed by a learned potential and then loosely by DFT, which in a few left the potential's cell as it was.", "Without spin–orbit coupling, which lowers free atoms of Tl, Pb, Bi and Po, the cohesive energy is too high.", "A label such as Ba1 counts that element's sites, in the structure's order.", "The formation energy is relative to bcc Ba, fcc Al and rhombohedral Bi.", "Our list of phases has no other structure of this formula, so none was compared.", "Its two gaps alone don't show whether spin–orbit coupling has inverted the bands.", "Without spin–orbit coupling, the gap in r²SCAN+rVV10 of a compound of Pb, Bi or Po can be far wider than the real one, as it is in PbTe and Bi₂Te₃.", "With spin–orbit coupling a gap in r²SCAN+rVV10 is usually too narrow, unless the bands are inverted, so it needn't be nearer the real one than the gap without."], "caution": "Some of these results are doubtful; see the notes after them.", "structure": {"cell": {"a": 14.538, "b": 11.579, "c": 8.141, "beta": 97}, "sites": [["Ba", "4e", 0, 0.0994, 0.25], ["Ba", "8f", 0.1409, 0.3806, 0.6154], ["Al", "8f", 0.2034, 0.1244, 0.94], ["Bi", "8f", 0.1073, 0.3168, 0.0324], ["Bi", "8f", 0.165, 0.0784, 0.6015]], "relaxed_in": "r²SCAN+rVV10", "before_relaxation": {"source": "a calculated one from the Alexandria database", "space_group": "C2/c", "cell": {"a": 14.591, "b": 11.683, "c": 8.419, "beta": 97.82}, "sites": [["Ba", "4e", 0, 0.0959, 0.25], ["Ba", "8f", 0.145, 0.3831, 0.6286], ["Al", "8f", 0.204, 0.1247, 0.9384], ["Bi", "8f", 0.1051, 0.3142, 0.0298], ["Bi", "8f", 0.1675, 0.0785, 0.6018]]}}, "values": {"formation_energy_eV_per_atom": -0.763, "energy_above_hull_meV_per_atom": 30, "cohesive_energy_eV_per_atom": 3.47, "band_gap_eV": 0.64, "gap_is_direct": false, "least_direct_gap_eV": 0.7, "density_g_per_cm3": 6.36, "volume_Å3_per_atom": 37.78, "magnetic_order": "none", "formation_energy_with_spin_orbit_eV_per_atom": -0.744, "band_gap_with_spin_orbit_eV": 0.22, "least_direct_gap_with_spin_orbit_eV": 0.3, "dimensions_of_bonding": 3, "is_polar": false, "nearest_neighbours_Å": {"Al–Bi": 2.78, "Ba–Bi": 3.49}, "neighbours": {"Ba1": "6 Bi (2 at 3.49, 2 at 3.51 and 2 at 3.55 Å) [octahedron, angles 79 to 108°]", "Ba2": "6 Bi at 3.52 to 4.12 Å and 3 Al (1 at 3.68, 1 at 4.00 and 1 at 4.03 Å) [1 more Bi at 4.77 Å]", "Al": "4 Bi (2 at 2.78, 1 at 2.80 and 1 at 2.82 Å), 1 Al at 3.30 Å and 5 Ba at 3.68 to 4.13 Å", "Bi1": "2 Al at 2.78 and 2.82 Å (72° apart) and 4 Ba at 3.55 to 3.74 Å", "Bi2": "2 Al at 2.78 and 2.80 Å (127° apart) and 5 Ba (4 at 3.49 to 3.54 and 1 at 4.12 Å)"}, "lowest_mixture_of_other_formulas": [{"formula": "Ba7Al4Bi9", "space_group": "Pmmn", "share_of_atoms": 0.889, "formation_energy_eV_per_atom": -0.831, "structure_is_by_analogy": true}, {"formula": "BaBi2", "space_group": "P2_1/m", "share_of_atoms": 0.067, "formation_energy_eV_per_atom": -0.817, "structure_is_by_analogy": true}, {"formula": "Al", "share_of_atoms": 0.044}], "energy_above_that_mixture_meV_per_atom": 30}, "notes_on_the_results": {"notes": ["DFT reaches this structure both by itself and after a learned potential has taken the relaxation's first steps. No distortion of lower symmetry was looked for, except any that an order of spins or orbitals brings, so the crystal may be unstable against one.", "With a gap as narrow as this crystal's, r²SCAN+rVV10 can put the wrong valley lowest, as it does in Ge.", "No moments survive from a start with parallel spins.", "The band gap is indirect, from Γ to a point near k = (0.56, 0, 0). At their nearest, the two edges' k-points lie 0.24 Å⁻¹ apart. The least direct gap lies at Γ. Here k is in the reciprocal axes of the conventional cell."], "on_the_method": {"known_error": "On compounds with a large volume per atom in our tests, it missed measured formation enthalpies by 0.06 eV per atom and volumes by 1.7% on average. Its competing phases and elements may have used any of our builds. Put on one zero, their energies agreed within 0.13 meV per atom in nine of ten, but about one magnetic run in fifty ended in another state."}}, "run_times": {"relaxation_and_ground_state": ["The learned potential PET-MAD, first guess at the structure, which DFT may not use (18 atoms): 13 s on 4 vCPUs (AMD EPYC).", "Our DFT code, r²SCAN+rVV10 single point, 2 runs (18 atoms, 18 k-points, spin-polarised): 8 to 15 s each on 16 vCPUs (AMD EPYC).", "Our DFT code, r²SCAN+rVV10 single point (18 atoms, 24 k-points): 27 s on 4 vCPUs (AMD EPYC).", "Our DFT code, r²SCAN+rVV10 relaxation, 3 runs (18 atoms): from 12 s (60 k-points, 2 steps) to 22 s (30 k-points, 7 steps) on 16 vCPUs (AMD EPYC), summing to 47 s.", "Our DFT code, r²SCAN+rVV10 single point with band energies, 2 runs (18 atoms, 36 k-points): 14 s (bands at 15 k-points) and 40 s (bands at 75 k-points) on 16 vCPUs (AMD EPYC).", "Our DFT code, r²SCAN+rVV10+SOC single point with band energies, 2 runs (18 atoms, 24 k-points): 28 s (with a search for the band edges over many further k-points) and 33 s (bands at 11 k-points) on 16 vCPUs (AMD EPYC).", "Together these used 52 vCPU-minutes."]}}